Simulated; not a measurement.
{"formula": "CsRh(SeO4)2", "space_group": "P-3", "property": "relaxed structure and formation energy", "method": {"name": "r²SCAN", "program": "dft", "known_error": "On oxides and halides in our tests, it missed measured formation enthalpies by 0.07 eV per atom and volumes by 1% on average. Its competing phases and elements may have used any of our builds. Put on one zero, their energies agreed within 0.13 meV per atom in nine of ten, but about one magnetic run in fifty ended in another state."}, "notes": ["A learned potential took the relaxation's first steps, and DFT finished it. No distortion of lower symmetry was looked for, except any that an order of spins or orbitals brings, so the crystal may be unstable against one.", "The hull is built from a list of measured and predicted phases of these elements, in the same method. Most of those were relaxed by a learned potential and then loosely by DFT, which in a few left the potential's cell as it was.", "In our tests the cohesive energies of 22 transition metals missed by 0.4 eV per atom on average, and a compound carries its elements' errors in proportion.", "A label such as O1 counts that element's sites, in the structure's order.", "The formation energy is relative to bcc Cs, fcc Rh, trigonal Se and O₂ molecules.", "Our list of phases has no other structure of this formula, so none was compared.", "In our tests on compounds of Rh, Ir, Pd, Pt or Au with oxygen or a halogen, the gap in r²SCAN was typically 30 to 50% narrower than HSE06's, which may itself be too wide."], "values": {"formation_energy_eV_per_atom": -0.974, "energy_above_hull_meV_per_atom": 0, "cohesive_energy_eV_per_atom": 3.8, "band_gap_eV": 2.21, "gap_is_direct": false, "least_direct_gap_eV": 2.24, "density_g_per_cm3": 4.43, "volume_Å3_per_atom": 16.29, "magnetic_order": "none", "dimensions_of_bonding": 3, "is_polar": false, "nearest_neighbours_Å": {"Se–O": 1.62, "Rh–O": 2.02, "Cs–O": 3.12}, "neighbours": {"Cs": "12 O (6 at 3.12 and 6 at 3.74 Å)", "Rh": "6 O at 2.02 Å [RhO₆ octahedron]", "Se": "4 O (1 at 1.62 and 3 at 1.67 Å) [SeO₄ tetrahedron]", "O1": "1 Se at 1.62 Å and 3 Cs at 3.12 Å", "O2": "1 Se at 1.67 Å, 1 Rh at 2.02 Å (Se–O–Rh 129°) and 1 Cs at 3.74 Å"}, "shortest_distances_of_other_pairs_Å": {"Cs–Se": 4.06}, "lowest_mixture_of_other_formulas": [{"formula": "Cs2Se2O7", "space_group": "C2/c", "share_of_atoms": 0.458, "formation_energy_eV_per_atom": -1.216, "structure_is_by_analogy": true}, {"formula": "RhO2", "space_group": "P4_2/mnm", "share_of_atoms": 0.25, "formation_energy_eV_per_atom": -0.956, "structure_is_from": "the Materials Project"}, {"formula": "SeO2", "space_group": "P4_2/mbc", "share_of_atoms": 0.25, "formation_energy_eV_per_atom": -0.705, "structure_is_from": "the Materials Project"}, {"formula": "O2", "space_group": "C2/m", "share_of_atoms": 0.042, "formation_energy_eV_per_atom": -0.028, "structure_is_from": "the Materials Project"}], "energy_above_that_mixture_meV_per_atom": -1}, "structure": {"cell": {"a": 4.953, "c": 9.198}, "sites": [["Cs", "1a", 0, 0, 0], ["Rh", "1b", 0, 0, 0.5], ["Se", "2d", "1/3", "2/3", 0.3132], ["O", "2d", "1/3", "2/3", 0.1369], ["O", "6g", 0.0206, 0.3353, 0.3674]], "relaxed_in": "r²SCAN", "before_relaxation": {"source": "a calculated one, made by putting other elements into a structure from the Materials Project or the Crystallography Open Database and relaxing it with the learned potential PET-OMat", "space_group": "P-3", "cell": {"a": 5.081, "c": 9.186}, "sites": [["Cs", "1a", 0, 0, 0], ["Rh", "1b", 0, 0, 0.5], ["Se", "2d", "1/3", "2/3", 0.3148], ["O", "2d", "1/3", "2/3", 0.1353], ["O", "6g", 0.0228, 0.3302, 0.3675]]}}, "notes_on_the_results": {"notes": ["Through its 6 O, Rh shares corners with 6 Se. Through its 4 O, Se shares corners with 3 Rh. That count leaves out Cs.", "No moments survive from a start with parallel spins.", "The band gap is indirect, from L to a point near k = (0.2, 0.14, 0.49). The least direct gap lies at a point near k = (0.26, 0.13, 0.45). Here k is in the reciprocal axes of the conventional cell."]}, "run_times": {"relaxation_and_ground_state": ["r²SCAN single point, 2 runs (12 atoms): 17 s (75 k-points, spin-polarised) and 24 s (243 k-points) on 4 vCPUs (Intel Xeon).", "r²SCAN relaxation (12 atoms, 75 k-points, 6 steps): 17 s on 4 vCPUs (Intel Xeon).", "r²SCAN single point with band energies, 3 runs (12 atoms, 75 k-points): from 11 s (bands at 52 k-points) to 22 s (bands at 72 k-points) on 4 vCPUs (Intel Xeon), summing to 45 s.", "Together these used 6.9 vCPU-minutes."]}}